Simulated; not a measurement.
{"material": "amorphous In₄₀Sn₃₄Si₂₆ oxide", "nominal_atomic_percent": {"In": 14.29, "O": 64.29, "Si": 9.29, "Sn": 12.14}, "how_its_cells_were_made": "The learned potential PET-MAD-S 1.6 cooled 6 melts of about 98 atoms (starting temperature 3600 to 4200 K) at 79 to 93 K/ps, with its pressure corrected to DFT's, to 45% of their starting temperature, and then to 300 K in a few ps. VASP, in r²SCAN+rVV10 without spin, then relaxed each glass's atoms and volume at 0 K. Springs kept the hot anions from pairing. So fast a quench leaves more disorder than a real glass has, and the composition may really crystallise or unmix.", "cell": "Number 3 of 6. One cell's values scatter about the glass's.", "atoms_in_the_cell": {"In": 14, "O": 63, "Si": 9, "Sn": 12}, "structure": {"method": "A learned potential's quench, last relaxed in r²SCAN+rVV10 by our DFT code.", "cubic_cell_side_angstrom": 10.776, "positions_angstrom": {"In": [[9.66, 7.7, 2.75], [2.36, 6.12, 7.94], [10.19, 3.68, 7.57], [0.08, 9.33, 0.19], [5.38, 8.32, 2.64], [2.07, 7.05, 2.1], [1.03, 2.8, 4.31], [2.22, 10.29, 2.62], [8.77, 0.8, 6.9], [4.34, 5.01, 0.47], [6.8, 3.16, 5.73], [2.66, 1.09, 10.13], [9.25, 3.59, 2.56], [7.49, 8.55, 5.27]], "O": [[0.52, 3.08, 10.57], [3.32, 8.53, 3.35], [6.18, 6.02, 1.38], [1.53, 1.42, 5.97], [5.05, 7.49, 9.29], [2.2, 9.02, 0.83], [3.94, 7.05, 1.14], [7.59, 3.84, 1.13], [5.33, 4.74, 4.97], [1.98, 7.32, 9.56], [9.88, 2.19, 4.0], [0.15, 10.03, 2.34], [3.56, 4.91, 6.85], [6.88, 7.19, 7.3], [7.9, 2.03, 9.98], [8.56, 2.81, 6.67], [0.72, 0.37, 10.31], [7.0, 0.9, 5.67], [4.65, 4.1, 2.38], [3.51, 0.44, 1.19], [0.2, 7.44, 1.12], [3.44, 9.86, 8.97], [0.81, 7.16, 3.82], [7.49, 3.79, 3.85], [8.85, 10.11, 0.33], [1.78, 5.32, 0.7], [7.87, 5.81, 9.23], [2.87, 2.99, 0.84], [6.4, 4.53, 7.46], [5.95, 9.69, 4.29], [8.88, 5.44, 6.85], [2.63, 1.4, 3.52], [3.02, 3.47, 4.78], [0.69, 9.9, 7.29], [10.14, 1.71, 8.37], [7.49, 0.83, 3.07], [3.71, 10.62, 6.3], [9.73, 5.16, 0.49], [0.4, 4.27, 5.73], [0.93, 7.07, 6.51], [8.44, 9.53, 7.1], [3.12, 6.14, 4.52], [5.61, 9.38, 7.54], [0.54, 5.14, 8.57], [9.34, 5.7, 3.45], [1.6, 9.77, 4.8], [4.98, 2.52, 6.61], [8.6, 9.24, 3.52], [3.37, 2.16, 8.63], [7.34, 8.73, 9.5], [5.77, 3.69, 10.07], [9.39, 7.68, 5.6], [8.29, 7.66, 0.96], [3.66, 5.06, 9.34], [5.11, 1.45, 3.98], [10.07, 0.09, 5.3], [6.17, 9.27, 1.01], [9.58, 1.71, 1.54], [10.18, 7.91, 9.28], [5.85, 1.78, 1.06], [6.5, 7.06, 3.89], [0.75, 3.74, 2.45], [3.36, 8.11, 6.85]], "Si": [[1.4, 3.72, 0.97], [6.25, 8.21, 8.46], [7.62, 9.04, 0.3], [6.45, 0.47, 4.21], [3.75, 4.85, 5.25], [3.99, 9.55, 7.43], [0.81, 10.71, 5.88], [6.8, 2.72, 0.17], [7.5, 5.68, 7.69]], "Sn": [[4.63, 3.66, 8.29], [3.54, 8.32, 10.32], [4.22, 2.07, 2.16], [10.29, 5.95, 5.22], [0.28, 6.23, 10.22], [9.43, 0.37, 3.14], [2.31, 7.92, 5.11], [7.87, 5.75, 0.37], [3.59, 1.61, 5.5], [10.13, 8.42, 7.36], [9.86, 1.61, 10.36], [6.23, 5.14, 3.23]]}}, "density": {"method": "The volume that VASP's r²SCAN+rVV10 gave after the learned potential's quench.", "known_error": "It was 4% from the measured density (root mean square) in 45 oxide glasses and dense films.", "g_per_cm3": 5.7}, "thermal_conductivity": {"method": "Calculated by the harmonic theory of Allen and Feldman, in r²SCAN+rVV10 without spin, by our plane-wave PAW DFT code. That relaxed the cell's atoms again at its volume, to 0.003 eV/Å, and found its force constants by perturbation theory, at 500 eV and Γ. They were interpolated to 4×4×4 wavevectors, with the long-ranged forces of the Born charges. A mode's diffusivity sums its couplings to the others by the heat flux, and we gave that sum's delta function a Gaussian's standard deviation of 1.2 meV, which is four spacings of the lower half of the modes. The modes have Bose–Einstein statistics, and the structure is frozen at every temperature. Anharmonicity, the long free paths of sound waves, any electrons' heat and a film's interfaces are left out.", "known_error": "It usually reads low, and it failed its check on films. For about 55 bulk oxide glasses at room temperature, it gave a median 0.8 of the measured value, and 0.65 to 1.1 for eight in ten. About a quarter of those were measured as diffusivities, which we multiplied by our own heat capacities. For 19 oxide and nitride films the median was 0.8 too, but that range was 0.5 to 1.6, and it predicted the changes between one laboratory's films no better than assuming none. In–Zn and In–Ga–Zn oxides read 0.45 to 0.75, and no oxide of Hf or Zr could be checked. Other temperatures are nearly unchecked, and the cold values can be much lower still, as Si₃N₄'s was at 100 K.", "at_300_k_w_per_m_k": 0.699, "along_x_y_and_z_at_300_k_w_per_m_k": [0.712, 0.703, 0.683], "by_temperature_w_per_m_k": {"100 K": 0.394, "150 K": 0.518, "200 K": 0.601, "250 K": 0.659, "300 K": 0.699, "400 K": 0.75, "500 K": 0.779, "600 K": 0.796}}, "dielectric_response": {"method": "Perturbation theory in r²SCAN+rVV10 by our DFT code, on a shifted 2×2×2 mesh, with the ions' part from the harmonic modes at Γ. One soft mode can dominate that part in a cell.", "known_error": "These weren't themselves checked against measurements. In 356 oxide cells both constants were a median 2% above those of a method in VASP, whose static constant erred by about 25% against measured oxides. That one was 1.6 to 1.8 times too high for five of nine films with much La or Zr, and only 0.4 to 0.6 of the four highest measured constants, those of Nb₂O₅, SrTa₂O₆, LaLuO₃ and a bismuth borate.", "electronic_dielectric_constant": 3.78, "static_dielectric_constant": 12.2, "mean_born_charges_e": {"In": 3.3, "O": -1.98, "Si": 3.39, "Sn": 4.0}}, "run_times": ["r²SCAN+rVV10 relaxation, perturbation theory with a field and Allen–Feldman sums in our DFT code (98 atoms): 535 s on 16 vCPUs (AMD EPYC)."]}